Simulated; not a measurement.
{"formula": "CuSCN", "space_group": "Pbca", "property": "relaxed structure and ground state", "method": {"name": "HSEsol", "program": "dft", "in_general": "The crystal is relaxed with density functional theory in a plane-wave PAW code, using HSEsol, a hybrid of PBEsol with a quarter of exact exchange at short range, with spin. DFT starts from a learned potential's guess (PET-MAD or PET-OMat) where that lies near the starting structure, and from the starting structure too where the guess goes far. A few collinear magnetic orders are tried wherever a moment survives, and the relaxation keeps the starting symmetry unless such an order lowers it. All this is at 0 K, for perfectly ordered crystals, without zero-point energy, spin–orbit coupling, a Hubbard U or long-range dispersion forces. Here r²SCAN relaxes each crystal first and searches its magnetic orders. HSEsol then relaxes it again on a coarser k-mesh, and its energy is corrected to the usual mesh by the change that r²SCAN shows between the two. In HSE06, where we tested it, that leaves an error of about 2 meV per atom in an insulator, and up to 20 in a metal. Where both functionals give a crystal no moments and a gap of over 0.15 eV, and r²SCAN shows that the coarser mesh displaces its structure, that is corrected in the same way.", "caveats": ["HSEsol keeps HSE06's screening length, which HSE06's authors chose partly by its agreement with 13 solids' measured band gaps, and this crystal may have been among them."]}, "values": {"volume_Å3_per_atom": 16.16, "density_g_per_cm3": 3.12, "formation_energy_eV_per_atom": 0.135, "band_gap_eV": 3.66, "least_direct_gap_eV": 3.66, "magnetic_order": "none"}, "structure": {"cell": {"a": 6.592, "b": 10.923, "c": 7.181}, "sites": [["Cu", "8c", 0.1394, 0.1853, 0.1523], ["C", "8c", 0.14, 0.5771, 0.7943], ["N", "8c", 0.1203, 0.0197, 0.2321], ["S", "8c", 0.1726, 0.7165, 0.881]], "relaxed_in": "HSEsol", "starting_structure": "a calculated one from the Materials Project", "before_relaxation": {"space_group": "Pbca", "cell": {"a": 6.659, "b": 11.005, "c": 7.223}, "sites": [["Cu", "8c", 0.1363, 0.1841, 0.1561], ["C", "8c", 0.1397, 0.5782, 0.7954], ["N", "8c", 0.118, 0.0194, 0.2319], ["S", "8c", 0.1738, 0.7165, 0.8825]]}}, "notes_on_the_results": {"notes": ["Relaxed CuSCN: space group Pbca, 32 atoms in the primitive cell, 16.16 Å³ per atom, 3.12 g/cm³", "Neighbours: Cu has 1 N at 1.90 Å and 3 S (1 at 2.32 and 2 at 2.33 Å) [CuNS₃ tetrahedron, angles 104 to 115°]. C has 1 N at 1.16 Å and 1 S at 1.66 Å (N–C–S 179°). N has 1 C at 1.16 Å and 1 Cu at 1.90 Å (C–N–Cu 168°). S has 1 C at 1.66 Å and 3 Cu (1 at 2.32 and 2 at 2.33 Å). The shortest Cu–Cu distance is 3.58 Å.", "Formation energy: 0.135 eV per atom, from fcc Cu (space group Fm-3m), graphite (space group P6_3/mmc), N₂ molecules and orthorhombic S₈ (space group Fddd).", "Magnetism: no moments.", "r²SCAN had relaxed the crystal to 16.12 Å³ per atom.", "Band gap (HSEsol): 3.66 eV, direct, at Γ. On this structure r²SCAN's gap is 2.64 eV, from Γ to a point near k = (0, 0.5, 0.41), and its least direct gap is 2.73 eV. Here k is in the reciprocal axes of the conventional cell."]}, "run_times": {"this_calculation": ["The learned potential PET-MAD, first guess at the structure, which DFT may not use (32 atoms): 11 s on 4 vCPUs (Intel Xeon).", "r²SCAN single point, 3 runs (32 atoms): from 8 s (24 k-points, spin-polarised) to 10 s (72 k-points) on 16 vCPUs (AMD EPYC), summing to 27 s.", "r²SCAN single point (32 atoms, 12 k-points): 13 s on 4 vCPUs (AMD EPYC).", "r²SCAN relaxation (32 atoms, 24 k-points, 5 steps): 8 s on 16 vCPUs (AMD EPYC).", "HSEsol relaxation (32 atoms, 12 k-points, 5 steps): 5.0 min on 16 vCPUs (AMD EPYC).", "r²SCAN single point with band energies, 2 runs (32 atoms, 24 k-points): 7 s (bands at 16 k-points) and 10 s (bands at 45 k-points) on 16 vCPUs (AMD EPYC).", "r²SCAN single point with band energies (32 atoms, 24 k-points, bands at 7 k-points): 20 s on 4 vCPUs (AMD EPYC).", "HSEsol single point with band energies (32 atoms, 24 k-points, bands at 1 k-point): 1.7 min on 32 vCPUs (AMD EPYC).", "Together these used 2.5 vCPU-hours."]}}